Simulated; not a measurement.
{"material": "amorphous SiO₂/largely crystalline HfO₂ with an oxide layer of 50% Ba and 50% Ta", "family": "dipole layers between amorphous silica and largely crystalline hafnia", "design": {"dopant": "Ta", "codopant": "Ba", "share": 50}, "added_cations_1e14_per_cm2": {"Ba": 3.63, "Ta": 3.63}, "method": "Learned potentials made this structure. NEP89 quenched the two films, and PET-MAD relaxed them, and then, with every mass set to 25 u, melted the middle of the stack at 5000 K, held it at 3200 K for 4.5 ps, cooled it to 1400 K in 9 ps and then to 100 K, and relaxed it. r²SCAN at 500 eV (PAW, Γ point, dipole correction) then relaxed it for up to 12 steps, towards 0.12 eV/Å. Atoms tagged 0 stayed where the potentials put them, and those tagged 2 moved as one body. The undoped stacks' and crystalline oxides' values were calculated beforehand in the DFT code, with the same PAW files. A threshold shift is the vacuum step of a blank, which is the same stack with a layer of HfO₂, less this stack's.", "check_against_measurements": "This method missed its check: for six elements, differences between mean shifts were 0.32 V off, where 0.25 was allowed and predicting no change gives 0.44. That supports a large change's direction, and not its size. The other quantities are unchecked. No measured shift was compared for Ba.", "limits": "There is no silicon channel, gate metal or fixed charge, and the layer was put at the interface by hand. The potentials have no explicit long-range electrostatics. PET-MAD's energies favour large dipoles more than r²SCAN's do, so it probably exaggerates differences between layers. The slab's free faces can set its gap. The melt's height is fixed by an assumed volume for each oxide, which the added thickness mostly repeats.", "note": "This is one small glass. Its step scatters from glass to glass by 0.6 to 1.2 V, depending on the layer, so only the mean of many is a prediction. A state's shares are as the DFT code divides it among the atoms, and another division would give other shares.", "zero_of_the_shifts": "The blank only adds HfO₂ to HfO₂, which should shift nothing, yet its vacuum step lies 0.26 ± 0.05 V from that of the stack with no layer, for an unknown cause. So the zero of these shifts is unsure by about that much, and those from the blank were mostly more negative than the measured ones.", "threshold_shift_of_all_cells_V": {"mean": -0.731, "standard_error": 0.082, "cells": 128, "mean_from_the_stack_with_no_layer": -0.466}, "r2SCAN": {"vacuum_step_hafnia_less_silica_eV": -0.223, "slab_gap_eV": 3.779, "highest_filled_state_shares": {"O": 0.91, "Si": 0.0, "Hf": 0.04, "Ba": 0.04, "Ta": 0.0}, "lowest_empty_state_shares": {"O": 0.33, "Si": 0.01, "Hf": 0.02, "Ba": 0.01, "Ta": 0.62}, "threshold_shift_V": -0.743, "largest_force_left_eV_per_angstrom": 0.093, "dopants": {"Ba": {"effective_coordination_number": 5.16, "oxygen_bond_angstrom": 2.671, "share_of_its_oxygens_on_Si": 0.45, "share_of_its_oxygens_on_Hf": 0.35}, "Ta": {"effective_coordination_number": 4.99, "oxygen_bond_angstrom": 1.946, "share_of_its_oxygens_on_Si": 0.28, "share_of_its_oxygens_on_Hf": 0.5}}, "Si_O_Si_bridges": 44, "oxygens_on_one_Si": 8, "O_O_bonds": 0}, "HSE06_on_that_structure": {"vacuum_step_hafnia_less_silica_eV": -0.287, "slab_gap_eV": 4.865}, "structure_from_the_learned_potentials": {"cell_angstrom": [10.5, 10.5, 30.0], "elements": "O Si Si Si O O O Si O O O O O O O Si O O Si Si O O Si O O Si O O Si O Si O Si O Si O O O Si O O O O O Si Si O O O Si O O O O Si O O Si O O O O O Si O Si O Si Si Si O O O O Hf O O O Hf Hf O Hf O Hf Hf O O Hf O O O O Hf O O O O Hf Hf O O O Hf O O Hf O O O O Hf O Hf Hf O O Hf Hf Hf O O O O O O O O O Hf O O Hf Hf Hf Hf O O O O Hf O O O O O O O Ba O Ba Ba O O O Ta O O Ta Ba O O O Ta O Ta O", "tags": "0001010110010101001110110111000101111000000100001001010101111010110001011212121111122222121211121222222211212221121212112122121111212212112221111111111111111111111111", "positions_angstrom": [[7.743, 0.365, 5.788], [9.655, 6.299, 8.406], [7.18, 1.645, 6.663], [10.016, 7.52, 11.098], [1.966, 5.513, 5.99], [2.676, 3.928, 9.934], [10.245, 7.582, 7.622], [1.988, 9.028, 10.449], [1.138, 10.241, 11.055], [6.762, 8.245, 5.593], [7.498, 1.3, 8.241], [7.309, 3.479, 16.935], [8.402, 5.485, 7.756], [9.61, 0.018, 15.718], [0.429, 5.288, 8.328], [1.542, 2.155, 12.937], [3.124, 0.401, 7.014], [3.268, 7.054, 7.752], [3.185, 0.037, 14.568], [2.666, 4.324, 11.49], [9.158, 8.847, 11.34], [9.973, 4.476, 6.036], [5.286, 6.067, 11.468], [6.523, 5.238, 12.003], [5.882, 6.712, 7.581], [1.193, 6.374, 13.096], [9.401, 0.852, 10.478], [7.158, 10.175, 10.386], [1.796, 0.036, 7.884], [5.55, 1.588, 6.463], [4.544, 6.226, 8.339], [1.036, 7.73, 10.55], [3.195, 3.532, 8.431], [9.287, 6.641, 9.949], [0.396, 6.626, 15.999], [2.872, 3.092, 12.551], [6.759, 7.328, 17.245], [1.057, 1.199, 8.779], [6.973, 10.341, 8.79], [4.412, 6.795, 5.454], [4.245, 4.676, 7.956], [9.366, 8.758, 5.602], [4.045, 2.17, 8.539], [4.002, 5.125, 11.875], [7.913, 9.271, 6.182], [8.308, 4.665, 6.359], [7.144, 5.593, 5.555], [2.264, 9.379, 8.93], [4.248, 0.802, 15.504], [2.872, 6.86, 6.174], [5.365, 10.351, 8.432], [4.931, 6.424, 9.905], [7.734, 9.245, 7.831], [3.4, 8.93, 11.194], [6.051, 6.814, 5.969], [0.922, 2.193, 11.396], [7.751, 3.126, 6.333], [8.488, 10.306, 11.336], [0.496, 9.133, 18.615], [5.086, 7.403, 12.405], [2.424, 7.419, 13.014], [1.903, 3.441, 7.419], [10.218, 6.913, 12.604], [0.908, 4.65, 6.896], [1.41, 5.164, 12.031], [3.743, 8.271, 12.629], [0.64, 10.018, 6.913], [0.274, 8.526, 6.422], [4.538, 0.976, 7.581], [0.507, 1.051, 10.346], [1.712, 7.989, 5.784], [0.519, 2.647, 14.002], [5.436, 4.969, 18.524], [2.142, 5.763, 22.725], [9.778, 2.258, 20.452], [10.115, 2.268, 22.518], [2.262, 4.223, 17.163], [2.143, 9.264, 22.728], [4.574, 2.252, 20.402], [4.592, 5.725, 20.384], [6.922, 1.83, 14.783], [9.705, 5.733, 20.451], [3.134, 2.296, 18.928], [3.608, 9.262, 24.125], [6.273, 0.519, 23.023], [7.388, 2.27, 22.726], [4.86, 5.768, 22.541], [6.273, 7.517, 23.024], [1.116, 6.0, 14.655], [4.903, 0.516, 24.498], [0.69, 4.004, 20.943], [7.719, 4.019, 24.542], [9.832, 9.26, 20.382], [3.429, 4.055, 20.672], [1.457, 7.457, 16.996], [7.385, 9.269, 22.728], [3.047, 9.298, 18.821], [3.608, 2.262, 24.125], [8.865, 2.267, 24.106], [10.157, 7.518, 24.473], [7.717, 0.52, 24.541], [10.114, 5.766, 22.518], [3.607, 5.762, 24.123], [4.86, 9.268, 22.542], [0.788, 7.674, 20.844], [1.975, 0.646, 19.117], [2.46, 7.512, 24.542], [4.202, 6.293, 15.945], [2.46, 4.012, 24.541], [4.904, 7.514, 24.498], [1.028, 0.512, 23.006], [8.361, 2.194, 18.917], [1.895, 7.496, 19.15], [1.028, 4.012, 23.003], [0.756, 0.47, 20.757], [2.46, 0.512, 24.546], [7.245, 3.942, 19.094], [8.865, 5.766, 24.106], [1.908, 4.039, 19.264], [3.477, 0.52, 20.66], [10.159, 4.014, 24.474], [8.766, 7.55, 20.632], [10.156, 0.517, 24.474], [4.904, 4.016, 24.499], [5.987, 7.317, 20.706], [4.861, 2.269, 22.542], [8.71, 0.465, 20.687], [8.14, 5.726, 19.005], [4.462, 9.255, 20.434], [3.443, 7.483, 20.609], [2.143, 2.261, 22.727], [7.271, 7.64, 19.064], [1.028, 7.513, 23.003], [8.864, 9.267, 24.106], [7.256, 0.454, 19.175], [7.387, 5.768, 22.726], [3.214, 5.882, 18.771], [9.851, 5.532, 16.459], [7.718, 7.517, 24.54], [6.273, 4.018, 23.024], [10.113, 9.267, 22.518], [6.021, 0.645, 20.843], [0.611, 2.44, 18.956], [4.786, 3.497, 15.992], [2.103, 9.578, 15.393], [2.358, 0.822, 13.43], [8.221, 0.251, 12.89], [4.861, 8.812, 16.564], [8.675, 3.968, 20.656], [7.759, 6.519, 15.168], [10.392, 2.972, 16.343], [6.001, 3.945, 20.796], [4.062, 9.375, 13.767], [7.06, 9.075, 14.831], [0.61, 9.452, 16.573], [5.842, 9.322, 18.996], [1.234, 0.623, 17.211], [4.016, 4.936, 17.07], [5.405, 3.262, 13.206], [5.771, 2.072, 18.592], [0.659, 5.754, 19.079], [10.056, 8.01, 15.599], [6.087, 2.162, 16.564], [8.415, 9.309, 18.818], [7.922, 0.125, 14.846], [7.031, 0.46, 16.879]]}, "structure_after_r2SCAN": {"cell_angstrom": [10.5, 10.5, 30.0], "elements": "O Si Si Si O O O Si O O O O O O O Si O O Si Si O O Si O O Si O O Si O Si O Si O Si O O O Si O O O O O Si Si O O O Si O O O O Si O O Si O O O O O Si O Si O Si Si Si O O O O Hf O O O Hf Hf O Hf O Hf Hf O O Hf O O O O Hf O O O O Hf Hf O O O Hf O O Hf O O O O Hf O Hf Hf O O Hf Hf Hf O O O O O O O O O Hf O O Hf Hf Hf Hf O O O O Hf O O O O O O O Ba O Ba Ba O O O Ta O O Ta Ba O O O Ta O Ta O", "tags": "0001010110010101001110110111000101111000000100001001010101111010110001011212121111122222121211121222222211212221121212112122121111212212112221111111111111111111111111", "positions_angstrom": [[7.743, 0.365, 5.788], [9.655, 6.299, 8.406], [7.18, 1.645, 6.663], [9.976, 7.481, 11.068], [1.966, 5.513, 5.99], [2.691, 3.869, 9.917], [10.245, 7.582, 7.622], [1.958, 8.982, 10.427], [1.147, 10.214, 11.044], [6.762, 8.245, 5.593], [7.498, 1.3, 8.241], [6.8, 3.163, 16.558], [8.402, 5.485, 7.756], [9.279, -0.222, 15.498], [0.429, 5.288, 8.328], [1.525, 2.135, 12.888], [3.124, 0.401, 7.014], [3.268, 7.054, 7.752], [2.903, -0.158, 14.481], [2.781, 4.166, 11.492], [9.122, 8.801, 11.389], [9.973, 4.476, 6.036], [5.327, 5.972, 11.435], [6.662, 5.217, 11.83], [5.882, 6.712, 7.581], [1.17, 6.208, 13.009], [9.394, 0.764, 10.419], [7.12, 10.171, 10.376], [1.796, 0.036, 7.884], [5.55, 1.588, 6.463], [4.544, 6.226, 8.339], [0.97, 7.716, 10.471], [3.195, 3.532, 8.431], [9.213, 6.647, 9.912], [0.05, 6.395, 15.701], [2.972, 2.86, 12.444], [6.421, 7.017, 16.839], [1.057, 1.199, 8.779], [6.973, 10.341, 8.79], [4.412, 6.795, 5.454], [4.245, 4.676, 7.956], [9.366, 8.758, 5.602], [4.045, 2.17, 8.539], [4.195, 4.852, 11.812], [7.913, 9.271, 6.182], [8.308, 4.665, 6.359], [7.144, 5.593, 5.555], [2.264, 9.379, 8.93], [3.906, 0.551, 15.528], [2.872, 6.86, 6.174], [5.365, 10.351, 8.432], [4.896, 6.406, 9.906], [7.734, 9.245, 7.831], [3.382, 8.778, 11.121], [6.051, 6.814, 5.969], [0.865, 2.182, 11.355], [7.751, 3.126, 6.333], [8.468, 10.266, 11.325], [0.116, 8.975, 18.282], [5.024, 7.244, 12.429], [2.364, 7.296, 12.947], [1.903, 3.441, 7.419], [10.208, 6.723, 12.47], [0.908, 4.65, 6.896], [1.536, 5.031, 11.967], [3.681, 8.137, 12.572], [0.64, 10.018, 6.913], [0.274, 8.526, 6.422], [4.538, 0.976, 7.581], [0.498, 1.016, 10.335], [1.712, 7.989, 5.784], [0.548, 2.799, 13.891], [4.989, 4.669, 18.146], [1.69, 5.432, 22.345], [9.327, 1.93, 20.077], [9.664, 1.936, 22.139], [1.777, 3.947, 16.846], [1.691, 8.932, 22.348], [4.144, 1.939, 20.03], [4.176, 5.402, 20.021], [6.391, 1.512, 14.428], [9.252, 5.386, 20.072], [2.711, 2.001, 18.573], [3.157, 8.931, 23.746], [5.821, 0.188, 22.644], [6.936, 1.939, 22.346], [4.409, 5.437, 22.161], [5.821, 7.186, 22.644], [0.998, 5.777, 14.524], [4.452, 0.185, 24.118], [0.224, 3.672, 20.566], [7.267, 3.688, 24.162], [9.397, 8.956, 20.019], [2.991, 3.748, 20.329], [1.042, 7.217, 16.755], [6.934, 8.938, 22.349], [2.657, 8.97, 18.468], [3.157, 1.93, 23.746], [8.414, 1.936, 23.726], [9.706, 7.186, 24.093], [7.266, 0.189, 24.161], [9.662, 5.435, 22.138], [3.156, 5.431, 23.743], [4.408, 8.936, 22.162], [0.358, 7.397, 20.481], [1.553, 0.333, 18.779], [2.009, 7.18, 24.162], [3.732, 6.023, 15.606], [2.009, 3.681, 24.161], [4.452, 7.182, 24.119], [0.577, 0.181, 22.626], [7.938, 1.859, 18.518], [1.5, 7.195, 18.848], [0.577, 3.681, 22.624], [0.308, 0.16, 20.414], [2.008, 0.181, 24.166], [6.799, 3.614, 18.665], [8.414, 5.435, 23.726], [1.482, 3.719, 18.931], [3.034, 0.205, 20.287], [9.707, 3.683, 24.094], [8.348, 7.223, 20.239], [9.704, 0.186, 24.094], [4.452, 3.685, 24.12], [5.575, 6.974, 20.322], [4.41, 1.938, 22.163], [8.249, 0.141, 20.325], [7.724, 5.385, 18.609], [4.054, 8.949, 20.06], [3.033, 7.175, 20.279], [1.692, 1.93, 22.348], [6.878, 7.312, 18.681], [0.576, 7.182, 22.624], [8.413, 8.936, 23.726], [6.835, 0.128, 18.802], [6.936, 5.436, 22.347], [2.78, 5.582, 18.446], [9.454, 5.314, 16.049], [7.267, 7.186, 24.16], [5.821, 3.687, 22.644], [9.662, 8.936, 22.139], [5.567, 0.296, 20.46], [0.191, 2.096, 18.602], [4.278, 3.218, 15.696], [1.858, 9.247, 15.127], [2.108, 0.707, 13.4], [8.07, 0.322, 12.778], [4.476, 8.41, 16.27], [8.217, 3.626, 20.259], [7.44, 6.266, 14.718], [9.972, 2.72, 16.076], [5.562, 3.609, 20.402], [3.921, 9.319, 13.641], [6.807, 8.808, 14.419], [0.289, 9.205, 16.271], [5.451, 8.974, 18.626], [0.976, 0.38, 16.804], [3.534, 4.658, 16.72], [5.892, 2.727, 12.25], [5.333, 1.717, 18.221], [0.234, 5.451, 18.742], [9.79, 7.784, 15.2], [5.513, 1.854, 16.182], [8.014, 8.991, 18.429], [7.54, -0.117, 14.724], [6.651, 0.159, 16.52]]}, "run_times": ["melt and quench of 2 cells with the learned potential PET-MAD, 64 runs (166 atoms): 1,967 to 9,373 s each on 4 vCPUs (AMD EPYC, Intel Xeon).", "r²SCAN relaxation, 128 runs (166 atoms): 128 to 1,095 s each on 16 vCPUs (AMD EPYC, Intel Xeon).", "HSE06 single point, 4 runs (166 atoms): 546 to 1,048 s each on 16 vCPUs (AMD EPYC, Intel Xeon)."]}